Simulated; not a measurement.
{"formula": "SiC", "crystal": "3C-SiC", "space_group": "F-43m", "property": "how much a point defect lowers the lattice thermal conductivity", "of": {"defect": "Li on C's site", "site": "4c (0.25, 0.25, 0.25)", "charge": 3, "unpaired_electrons": 0, "guest's_distance_from_that_site_in_r²SCAN_Å": 1.73, "masses_amu": {"Li": 6.9, "C": 12.0}, "1e20_per_cm3_as_percent_of_the_atoms": 0.1}, "series": ["Defects on C's site in 3C-SiC, at a charge of +3, as scatterers of heat", "Li on C's site in 3C-SiC, at each charge, as a scatterer of heat", "Li on C's site in different crystals, at a charge of +3, as a scatterer of heat"], "method": {"programs": "VASP 6.6.1 for the forces, phono3py 4.13 for three-phonon scattering and the Boltzmann equation, FourPhonon 1.3 for four-phonon scattering, and our own scripts for the sum over the three lowest branches, isotope scattering (by Tamura's formula), relaxations, force constants and T-matrix", "steps": ["The defect's spin and starting structure were taken from a separate search of ours in VASP, among several structures. By that search's energies in r²SCAN, set against HSE06's band edges, this is its stable charge for Fermi levels from 0 to 1.38 eV above the valence-band top, in a gap of 2.23 eV.", "It was relaxed in r²SCAN in supercells of 64 and 216 sites, and from r²SCAN's structure in HSE06 and in PBEsol in 64, each at that method's own lattice constants, in a uniform background charge. Since one k-point can distort a defect in the small supercell, r²SCAN relaxed it there with 4 symmetric ones, and the force that one alone then leaves was taken out of the other two methods' relaxations. Its distances and stretching constants are given for the large supercell in r²SCAN, and for the small one in the other two.", "In each of those, force constants were calculated for the guest and its first neighbours, and for any far-moved or spin-bearing atoms and their neighbours, by moves of ±0.02 Å, with symmetry used for equivalent atoms. In r²SCAN's small supercell that was done for the nearest 20 atoms, out to about the second neighbours, and every method takes the outer ones' part from there. HSE06 and PBEsol take the change from the small supercell to the large one from r²SCAN. Further out, to about 8 Å, the change in the force constants comes from the defect's strain and the pure crystal's third-order constants.", "Each phonon's rate of scattering is the T-matrix's, which holds to all orders for one defect in an endless crystal (after Mingo and others, 2010). It's averaged over the defect's orientations, multiplied by the concentration, and added to the phonon's other rates. A rate that is given for a frequency is a weighted mean over the phonons within about 12% of it, each scaled to it as the fourth power (or within about 20% and as the square, for the pure crystal's). So near a sharp resonance it can be far from the rate at that very frequency. Mass and bonds interfere, so their separate parts don't add up to the whole. A resonance here is a frequency at which one scattering channel's phase shift rises through an odd multiple of π/2, where that channel scatters as strongly as it can. It may be sharp or very broad, and is counted only if the shift goes on by at least 0.1π before it falls back. The shifts are found with the crystal's spectrum smoothed over about 0.2% of its highest frequency, so a resonance that needs a sharper feature of that spectrum, such as a flat band's edge, isn't counted. In 200 tests on coarser grids of frequencies and wavevectors, 96% gave the same result within 3%. In the others the lowest resonance moved by up to 60%, or was found on only one grid.", "The pure crystal was relaxed in each method, at 0 K and with no thermal expansion. HSE06's was relaxed in r²SCAN with the hybrid's change in the forces and stress added, as found in a supercell of 64 atoms.", "Its harmonic force constants come from moving each atom by ±0.02 Å, in r²SCAN in a supercell of 216 atoms. HSE06's and PBEsol's are those, plus the method's own difference from r²SCAN in 64 atoms. Each supercell has one k-point, away from Γ, and a cutoff of 420 eV. The dipoles' long-range part has VASP's Born charges in PBEsol, and the electronic permittivity in r²SCAN from our DFT code. It's multiplied by 1.02 in HSE06 and 0.92 in PBEsol, as fitted to their distant force constants.", "Its third- and fourth-order constants were fitted to the forces in small, randomly shaken supercells, in r²SCAN and in PBEsol. HSE06 has no fit of its own. It takes r²SCAN's, with the third order multiplied by 1.02, the ratio of the two methods' cubic forces in one shaken supercell.", "The conductivity is the lattice's alone, with three-phonon, four-phonon and natural isotope scattering, and is a mean over directions unless one is named. Relaxation times were summed over a mesh of 29,791 wavevectors, except in the three lowest branches, which our own script summed over 6,000 distinct ones that crowd towards Γ. There the three- and four-phonon rates are interpolated, with the three-phonon ones near Γ calculated on meshes two and four times as fine. For longer waves than were calculated, both are taken to fall as the square of the frequency. What the full solution of the Boltzmann equation adds to the relaxation times' result was taken from a mesh of 9,261 wavevectors, and the tunnelling between branches was added."], "known_error": "This method missed our pass mark against measurements at 300 K. For 11 impurities that give few free carriers, r²SCAN's added thermal resistivity is typically off by a factor of 1.6, either way, where the mark was 1.5. The worst three are off by 2.5 to 3, and the conductivity itself typically by 22%. Of 21 pairs of their samples that differ clearly, 15 are in the right order. A twelfth impurity gave no result. It's much worse for dopants that give free carriers. For five in Si, 3C-SiC and GaN, the measured added resistivity is typically four times r²SCAN's, and can be far more, probably because the carriers' own scattering is left out. So these values aren't those of a crystal with that many free carriers. The change in the force constants is cut off beyond the nearest atoms, in every method alike. Against r²SCAN's own forces for a frozen sound wave, on ten dopants, that put the bonds' part of the scattering off by about 10% in the middle of the acoustic band, and by a typical factor of 1.5 (2.7 at worst) at the lowest frequencies tested, either way. Against published calculations of 12 defects, r²SCAN's added resistivity is within 40% for nine. For three shallow dopants it's about two to four times smaller than theirs, which we haven't explained."}, "results": {"r²SCAN": {"mean_conductivity_at_300_K_without_free_carriers_W_per_m_K": {"pure": 477, "1e17 per cm³": 475, "1e18 per cm³": 458, "1e19 per cm³": 365, "1e20 per cm³": 191, "1e21 per cm³": 69.3}, "defects_per_cm3_that_lower_it_by": {"a tenth": 2.9e+18, "half": 5.3e+19}, "with_1e20_defects_per_cm3": {"fall_at_300_K_percent": 60, "added_thermal_resistivity_at_300_K_m_K_per_kW": 3.1, "conductivity_at_300_K_with_part_of_the_scattering_W_per_m_K": {"the change of mass alone": 470, "the change of the bonds alone": 190}, "other_conductivities_W_per_m_K": {"at 200 K": {"pure": 921, "with_defects": 282}, "at 400 K": {"pure": 317, "with_defects": 149}, "at 600 K": {"pure": 190, "with_defects": 107}, "with boundaries that limit free paths to 20 nm, at 300 K": {"pure": 37.9, "with_defects": 27.5}, "with boundaries that limit free paths to 100 nm, at 300 K": {"pure": 115, "with_defects": 55.4}, "with boundaries that limit free paths to 1000 nm, at 300 K": {"pure": 282, "with_defects": 92.2}}, "below_which_half_of_the_heat_is_carried_by_relaxation_times_at_300_K": {"frequency_THz": {"pure": 5.7}, "free_path_nm": {"pure": 470}}, "mean_scattering_rates_of_phonons_at_300_K_per_ns": {"2 THz": {"by_the_defects": 0.43, "by_their_mass_alone": 0.0021, "by_their_bonds_alone": 0.44, "in_the_pure_crystal": 1.9}, "3 THz": {"by_the_defects": 3.1, "by_their_mass_alone": 0.011, "by_their_bonds_alone": 3.2, "in_the_pure_crystal": 9.2}, "4 THz": {"by_the_defects": 19, "by_their_mass_alone": 0.035, "by_their_bonds_alone": 20, "in_the_pure_crystal": 8.1}, "6 THz": {"by_the_defects": 340, "by_their_mass_alone": 0.19, "by_their_bonds_alone": 330, "in_the_pure_crystal": 25}, "8 THz": {"by_the_defects": 140, "by_their_mass_alone": 0.75, "by_their_bonds_alone": 140, "in_the_pure_crystal": 28}, "12 THz": {"by_the_defects": 120, "by_their_mass_alone": 1.4, "by_their_bonds_alone": 130, "in_the_pure_crystal": 100}}}, "lowest_resonance": {"frequency_THz": 5.8}, "the_guest's_neighbours": [{"to": "3 C", "distance_Å": 1.94, "stretching_constant_eV_per_Å2": 4.7}, {"to": "3 Si", "distance_Å": 2.31, "stretching_constant_eV_per_Å2": 4.4}, {"to": "3 Si", "distance_Å": 2.35, "stretching_constant_eV_per_Å2": 3.6}, {"to": "1 Si", "distance_Å": 3.76, "stretching_constant_eV_per_Å2": 0.0}], "C's_neighbours_in_the_pure_crystal": [{"to": "4 Si", "distance_Å": 1.89, "stretching_constant_eV_per_Å2": 10.0}], "principal_stiffnesses_against_moving_that_atom_alone_eV_per_Å2": {"Li": [8.7, 13.0, 13.0], "C in the pure crystal": [25.4, 25.4, 25.4]}}, "HSE06": {"mean_conductivity_at_300_K_without_free_carriers_W_per_m_K": {"pure": 517, "1e17 per cm³": 514, "1e18 per cm³": 492, "1e19 per cm³": 382, "1e20 per cm³": 193, "1e21 per cm³": 67.6}, "defects_per_cm3_that_lower_it_by": {"a tenth": 2.4e+18, "half": 4.4e+19}, "with_1e20_defects_per_cm3": {"fall_at_300_K_percent": 63, "added_thermal_resistivity_at_300_K_m_K_per_kW": 3.2, "conductivity_at_300_K_with_part_of_the_scattering_W_per_m_K": {"the change of mass alone": 509, "the change of the bonds alone": 192}, "other_conductivities_W_per_m_K": {"at 200 K": {"pure": 986, "with_defects": 279}, "at 400 K": {"pure": 344, "with_defects": 152}, "at 600 K": {"pure": 207, "with_defects": 111}, "with boundaries that limit free paths to 20 nm, at 300 K": {"pure": 39.1, "with_defects": 28.4}, "with boundaries that limit free paths to 100 nm, at 300 K": {"pure": 121, "with_defects": 57.5}, "with boundaries that limit free paths to 1000 nm, at 300 K": {"pure": 305, "with_defects": 94.4}}, "below_which_half_of_the_heat_is_carried_by_relaxation_times_at_300_K": {"frequency_THz": {"pure": 5.8}, "free_path_nm": {"pure": 510}}, "mean_scattering_rates_of_phonons_at_300_K_per_ns": {"2 THz": {"by_the_defects": 0.48, "by_their_mass_alone": 0.0021, "by_their_bonds_alone": 0.49, "in_the_pure_crystal": 1.9}, "3 THz": {"by_the_defects": 3.6, "by_their_mass_alone": 0.011, "by_their_bonds_alone": 3.7, "in_the_pure_crystal": 8.5}, "4 THz": {"by_the_defects": 25, "by_their_mass_alone": 0.035, "by_their_bonds_alone": 27, "in_the_pure_crystal": 7.4}, "6 THz": {"by_the_defects": 280, "by_their_mass_alone": 0.19, "by_their_bonds_alone": 270, "in_the_pure_crystal": 22}, "8 THz": {"by_the_defects": 130, "by_their_mass_alone": 0.78, "by_their_bonds_alone": 140, "in_the_pure_crystal": 28}, "12 THz": {"by_the_defects": 120, "by_their_mass_alone": 1.5, "by_their_bonds_alone": 130, "in_the_pure_crystal": 91}}}, "lowest_resonance": {"frequency_THz": 5.5}, "the_guest's_neighbours": [{"to": "3 C", "distance_Å": 1.93, "stretching_constant_eV_per_Å2": 4.8}, {"to": "3 Si", "distance_Å": 2.3, "stretching_constant_eV_per_Å2": 4.6}, {"to": "3 Si", "distance_Å": 2.33, "stretching_constant_eV_per_Å2": 3.7}, {"to": "1 Si", "distance_Å": 3.75, "stretching_constant_eV_per_Å2": 0.0}], "C's_neighbours_in_the_pure_crystal": [{"to": "4 Si", "distance_Å": 1.88, "stretching_constant_eV_per_Å2": 10.5}], "principal_stiffnesses_against_moving_that_atom_alone_eV_per_Å2": {"Li": [8.9, 13.1, 13.1], "C in the pure crystal": [26.1, 26.1, 26.1]}}, "PBEsol": {"mean_conductivity_at_300_K_without_free_carriers_W_per_m_K": {"pure": 463, "1e17 per cm³": 460, "1e18 per cm³": 440, "1e19 per cm³": 342, "1e20 per cm³": 174, "1e21 per cm³": 61.3}, "defects_per_cm3_that_lower_it_by": {"a tenth": 2.4e+18, "half": 4.5e+19}, "with_1e20_defects_per_cm3": {"fall_at_300_K_percent": 62, "added_thermal_resistivity_at_300_K_m_K_per_kW": 3.6, "conductivity_at_300_K_with_part_of_the_scattering_W_per_m_K": {"the change of mass alone": 455, "the change of the bonds alone": 172}, "other_conductivities_W_per_m_K": {"at 200 K": {"pure": 892, "with_defects": 254}, "at 400 K": {"pure": 306, "with_defects": 136}, "at 600 K": {"pure": 182, "with_defects": 97.7}, "with boundaries that limit free paths to 20 nm, at 300 K": {"pure": 37.5, "with_defects": 27.1}, "with boundaries that limit free paths to 100 nm, at 300 K": {"pure": 113, "with_defects": 54.2}, "with boundaries that limit free paths to 1000 nm, at 300 K": {"pure": 279, "with_defects": 88.3}}, "below_which_half_of_the_heat_is_carried_by_relaxation_times_at_300_K": {"frequency_THz": {"pure": 5.5}, "free_path_nm": {"pure": 510}}, "mean_scattering_rates_of_phonons_at_300_K_per_ns": {"2 THz": {"by_the_defects": 0.56, "by_their_mass_alone": 0.0024, "by_their_bonds_alone": 0.57, "in_the_pure_crystal": 2.6}, "3 THz": {"by_the_defects": 4.4, "by_their_mass_alone": 0.012, "by_their_bonds_alone": 4.5, "in_the_pure_crystal": 8.7}, "4 THz": {"by_the_defects": 33, "by_their_mass_alone": 0.041, "by_their_bonds_alone": 36, "in_the_pure_crystal": 7.2}, "6 THz": {"by_the_defects": 220, "by_their_mass_alone": 0.23, "by_their_bonds_alone": 200, "in_the_pure_crystal": 25}, "8 THz": {"by_the_defects": 140, "by_their_mass_alone": 0.99, "by_their_bonds_alone": 140, "in_the_pure_crystal": 32}, "12 THz": {"by_the_defects": 120, "by_their_mass_alone": 1.2, "by_their_bonds_alone": 130, "in_the_pure_crystal": 100}}}, "lowest_resonance": {"frequency_THz": 5.3}, "the_guest's_neighbours": [{"to": "3 C", "distance_Å": 1.94, "stretching_constant_eV_per_Å2": 4.5}, {"to": "3 Si", "distance_Å": 2.3, "stretching_constant_eV_per_Å2": 4.4}, {"to": "3 Si", "distance_Å": 2.35, "stretching_constant_eV_per_Å2": 3.5}, {"to": "1 Si", "distance_Å": 3.74, "stretching_constant_eV_per_Å2": -0.1}], "C's_neighbours_in_the_pure_crystal": [{"to": "4 Si", "distance_Å": 1.89, "stretching_constant_eV_per_Å2": 10.1}], "principal_stiffnesses_against_moving_that_atom_alone_eV_per_Å2": {"Li": [8.3, 12.4, 12.4], "C in the pure crystal": [24.3, 24.3, 24.3]}}}, "agreement": "At 300 K, 1e20 of these defects per cm³ lower the mean conductivity by 60% in r²SCAN, 63% in HSE06 and 62% in PBEsol. So the methods agree closely on the added resistivity, whose largest value is 1.15 times the smallest. Beside that of the C that it replaces, the guest's mean stiffness is 54% lower in r²SCAN, 55% lower in HSE06 and 54% lower in PBEsol. In every method the change of the bonds alone scatters more than that of mass. The lowest resonance is at 5.8 THz in r²SCAN, 5.5 THz in HSE06 and 5.3 THz in PBEsol.", "structure": {"host": {"cell_in_Å": {"r²SCAN": {"a": 4.354}, "HSE06": {"a": 4.344}, "PBEsol": {"a": 4.358}}, "sites_in_r²SCAN": [["Si", "4a", 0.0, 0.0, 0.0], ["C", "4c", 0.25, 0.25, 0.25]], "starting_structure": "a measured one from the Crystallography Open Database"}, "the_guest's_place_in_r²SCAN_as_fractions_of_the_cell": [0.48, 0.48, 0.48], "nearby_atoms_in_r²SCAN_in_Å_from_the_guest_with_x_along_a_and_y_in_the_plane_of_a_and_b": [["Li", 0.0, 0.0, 0.0], ["C", 1.17, 1.17, -1.0], ["C", 1.17, -1.0, 1.17], ["C", -1.0, 1.17, 1.17], ["Si", 0.21, 0.21, -2.29], ["Si", 0.2, -2.29, 0.2], ["Si", -2.29, 0.2, 0.2], ["Si", 2.35, 0.08, 0.08], ["Si", 0.08, 0.08, 2.35], ["Si", 0.08, 2.35, 0.08]]}, "notes": {"on all the methods": ["These values are for this defect alone, spread at random, with no clusters or precipitates. The higher concentrations may be far more than the crystal can dissolve.", "A charged defect comes with free carriers or with other defects that balance its charge, and their own scattering is left out, as is any heat that carriers conduct. For a shallow dopant, the free carriers can scatter more than the dopant does.", "The charge's pull on the ions is included only within the supercell. In 16 tests in r²SCAN, carrying it on to 11 Å by Coulomb's law typically raised the added resistivity by about 10% (from −4 to +21%), so it's probably a little low here, unless other charges screen that pull. The rates at the lowest frequencies typically rose by half, and at most nearly threefold, while some others fell. In 56 more tests it moved the lowest resonance by over 10% in about a tenth, and at most by a factor of two.", "In r²SCAN the guest has moved 1.7 Å off the site of the C that it replaces, so it isn't a plain substitution, and is more like an interstitial beside a vacancy.", "Spin–orbit coupling is left out.", "In r²SCAN, the added resistivity at 1e20 per cm³ changes by 5.6% without the finest mesh of wavevectors, by relaxation times, and by 2.6% if the second neighbours' own force constants come from the strain alone.", "In the small supercell, one k-point leaves a force of up to 0.16 eV/Å in r²SCAN on the structure that was relaxed with several. So the defect feels its periodic images strongly there, and the other methods' differences from r²SCAN are less sure.", "The pure crystal's own force constants and scattering rates were calculated once beforehand, in 93 core-hours, which the runs below leave out.", "VASP prints its BRMIX warning once in a charged cell's first, rough run, since that starts from neutral atoms' density. That one is harmless."]}, "run_times": ["r²SCAN relaxation in VASP, 2 runs (64 to 216 atoms): 227 to 985 s each on 32 vCPUs (AMD EPYC).", "r²SCAN relaxation in VASP (64 atoms): 37 s on 16 vCPUs (Intel Xeon).", "r²SCAN force constants in VASP (64 atoms): 820 s on 16 vCPUs (AMD EPYC).", "the change in the force constants, and the supercell's stability, 4 runs: 1 to 2 s each on 4 vCPUs (AMD EPYC).", "r²SCAN force constants in VASP, 4 runs (216 atoms): 972 to 1,502 s each on 32 vCPUs (AMD EPYC).", "the T-matrix, and the Boltzmann equation in phono3py, 3 runs: 296 to 328 s each on 16 vCPUs (Intel Xeon).", "the scattering's phase shifts, for any resonances, 3 runs: 78 to 102 s each on 16 vCPUs (AMD EPYC).", "HSE06 relaxation in VASP (64 atoms): 178 s on 16 vCPUs (AMD EPYC).", "HSE06 force constants in VASP (64 atoms): 985 s on 16 vCPUs (AMD EPYC).", "PBEsol relaxation in VASP (64 atoms): 50 s on 16 vCPUs (AMD EPYC).", "PBEsol force constants in VASP (64 atoms): 205 s on 16 vCPUs (AMD EPYC)."]}